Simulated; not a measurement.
{"material": "amorphous As₂₆Se₇₄", "family": "selector and phase-change alloys", "design": {"base": "Se", "second": "As", "second_percent": 26, "third": null, "third_percent": 0, "fourth": null, "fourth_percent": 0}, "nominal_atomic_percent": {"As": 26.0, "Se": 74.0}, "method": "A learned potential (a NEP) cooled 6 melts of about 100 atoms (starting temperature 1200 K) at 0.7 K/ps, under 0.3 GPa, and another, PET-MAD, annealed them. r²SCAN+rVV10 then relaxed each glass's atoms and volume at 0 K. The melts were cooled under a load, which was chosen to bring six trial glasses near their measured densities. So fast a quench leaves more disorder than a real glass has, and the composition may really crystallise or unmix. The cells were relaxed in r²SCAN+rVV10 at one k-point, without spin, first by VASP and then more tightly by our DFT code, which moved a cell's atoms by up to 1.78 Å. The density, the neighbours, the spectrum and HSE06's levels are our DFT code's, of the cells as it left them. The moduli, the formation energy and any dielectric constant are VASP's, of the cells as VASP had left them. A cell counts as relaxed if no force is over 0.15 eV/Å. A learned potential proposes how the ions follow a strain or a field, and directions in which it slides are pinned. That can leave one cell's modulus a fifth too high. The moduli are Voigt's averages, an upper bound. Neighbours are counted within 0.4 Å of the sum of their covalent radii but not across four-membered rings, and their means are over the atoms. The mean bond length averages each kind of bond's median. The formation energy is from the elements' crystals and molecules, whose runs had their own cutoff and k-meshes, with no correction. The electrons' responses are plain r²SCAN's. The spectrum is our DFT code's, of independent electrons on a 2×2×2 mesh, with the empty bands raised by HSE06's shift. Tauc's line is fitted where α is 100,000 to 400,000 per cm. The index is at 1550 nm, from that spectrum alone. The index leaves out the defects' absorption, below the Tauc gap or under 0.25 eV in r²SCAN. From that cut up to the foot of the range of Tauc's fit, or to 0.2 eV above the cut if that is higher, ε₂ is capped by a curve of Tauc's form, (1 − cut/E)², which is scaled to meet the spectrum there, so that ε₂ falls to zero with no step. That shape is a choice. The index's standard error holds the cut and the cap still. A nearly gapless cell's index can be a fifth from the others'. In plain r²SCAN the mean gap of the cells is 1.04 eV at Γ, but 0.95 eV on the spectrum's mesh, so a gap at Γ can overstate a cell's band gap.", "check_against_measurements": {"summary": "Against measurements on chalcogenide films and glasses, this method's mean error, and its root-mean-square error in a change, were: density 3% low and 4% (32 cases, and 1 with no value); Young's modulus 14% low and 20% (32 cases); index 7% high and 11% (18 cases); dielectric constant κ 4% high and 24% (8 cases, and 2 with no value); Tauc gap 22% low and 29% (27 cases). Over amorphous materials of all sorts, they were 1% high and 2% for 50 bond lengths, and 1% high and 13% for 53 coordination numbers. Between like materials the Tauc gap did no better than predicting no change. There were too few cases to judge dielectric constant κ. No formation energy or thermal conductivity was compared. The check didn't have the cap on the spectrum, or our DFT code's relaxation, spectra and levels, so the errors with those are untested.", "properties": {"density": {"bar": "met", "least_change_taken_as_resolved": "10%"}, "Young's modulus": {"bar": "missed, with an error in a change of 20%, against a bar of 13% and 44% for predicting no change", "least_change_taken_as_resolved": "22%"}, "refractive index": {"bar": "missed, with an error in a change of 11%, against a bar of 3.5% and 22% for predicting no change", "least_change_taken_as_resolved": "13%"}, "mean bond length": {"bar": "missed, with an error in a change of 2.7% among films, against a bar of 2% and 22% for predicting no change", "least_change_taken_as_resolved": "4%"}, "mean coordination number": {"bar": "missed, with an error in a change of 13% (15% among films), against a bar of 10% and 69% for predicting no change", "least_change_taken_as_resolved": "17%"}}, "failed": {"Tauc gap, between like materials": "an error in a change of 29%, against a bar of 9% and 24% for predicting no change"}}, "density_g_per_cm3": {"mean": 4.343, "standard_error": 0.028, "cells": 6}, "youngs_modulus_gpa": null, "refractive_index": {"mean": 2.761, "standard_error": 0.023, "cells": 6}, "static_dielectric_constant": {"mean": 9.55, "standard_error": 0.165, "cells": 3}, "tauc_gap_ev": {"mean": 1.505, "standard_error": 0.053, "cells": 6}, "mean_coordination": {"mean": 2.26, "standard_error": 0.0, "cells": 6}, "mean_bond_length_angstrom": {"mean": 2.404, "standard_error": 0.001, "cells": 6}, "formation_energy_ev_per_atom": {"mean": 0.01, "standard_error": 0.002, "cells": 6}, "reuss_lower_bound_on_youngs_modulus_gpa": null, "neighbours": {"As": {"Se": {"number": 3.006, "median_distance_angstrom": 2.425}}, "Se": {"As": {"number": 1.056, "median_distance_angstrom": 2.425}, "Se": {"number": 0.937, "median_distance_angstrom": 2.357}}}, "spectrum": {"note": "Near and below the gap it includes the defect states that so fast a quench leaves. There one cell's transition can dominate, and so coarse a mesh can exaggerate it.", "photon_energy_ev": [0.5, 1.0, 1.5, 2.0, 2.5, 3.0, 3.5, 4.0, 4.5], "epsilon_2": [0.0, 0.303, 0.235, 1.645, 4.587, 6.995, 8.522, 9.015, 8.999]}, "each_cells_hse06_gap_between_levels_at_gamma_ev": [1.782, 1.973, 1.836, 1.436, 0.345, 1.593], "hse06_shift_of_the_spectrum_ev": 0.528, "each_cells_refractive_index": [2.677, 2.713, 2.766, 2.777, 2.809, 2.821], "notes_on_the_results": {"why_null": "Values of youngs_modulus_gpa and reuss_lower_bound_on_youngs_modulus_gpa that aren't known to be sound are left out.", "remarks": ["Cell 1 gave no response to a field. As VASP had left it, its gap in r²SCAN is under 0.25 eV, which is too narrow for a finite field.", "HSE06's highest filled and lowest empty levels at Γ may be a defect's.", "HSE06's shift is how much further apart it puts the six levels on each side of the gap, on average, than r²SCAN does.", "Tauc's line is fitted to the cells' mean r²SCAN spectrum of independent electrons, raised by HSE06's shift, where α is 100,000 to 400,000 cm⁻¹.", "The cells that have a spectrum have a mean density of 4.343 g/cm³.", "The index depends on the place and the shape of its cut. With a linear ramp from 0.2 eV below the cut to 0.2 eV above it, in place of the cap, it would be 2.764."]}, "run_times": ["melt and quench on a learned NEP in LAMMPS, and an anneal on PET-MAD-S 1.6, 6 runs (100 atoms): 706 to 1,619 s each on 4 vCPUs (AMD EPYC, Intel Xeon).", "r²SCAN+rVV10 relaxation in our DFT code, 6 runs (100 atoms): 105 to 269 s each on 8 vCPUs (AMD EPYC).", "r²SCAN optical spectrum and HSE06 levels in our DFT code, 6 runs (100 atoms): 139 to 407 s each on 16 vCPUs (AMD EPYC, Intel Xeon)."]}